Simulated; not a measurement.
{"material": "amorphous Si₇₈B₂₂ oxynitride with 45% N", "nominal_atomic_percent": {"B": 8.65, "N": 27.3, "O": 33.37, "Si": 30.67}, "how_its_cells_were_made": "The learned potential PET-MAD-S 1.6 cooled 6 melts of about 100 atoms (starting temperature 4000 to 4400 K) at 110 to 120 K/ps, with its pressure corrected to DFT's, to 45% of their starting temperature, and then to 300 K in a few ps. VASP, in r²SCAN+rVV10 without spin, then relaxed each glass's atoms and volume at 0 K. Springs kept the hot anions from pairing. So fast a quench leaves more disorder than a real glass has, and the composition may really crystallise or unmix.", "caution": "Some of these results are doubtful; see the notes after them.", "cells": 6, "density": {"method": "The volume that VASP's r²SCAN+rVV10 gave after the learned potential's quench.", "known_error": "It was 4% from the measured density (root mean square) in 45 oxide glasses and dense films.", "caution": "Some of these results are doubtful; see the notes after them.", "g_per_cm3": 2.52, "notes_on_the_results": {"caution": ["In cell 2, 8.4% of the volume lies over 2.2 Å from any atom, where another cell of this glass has 1%. Such holes can put the density, the conductivity and the dielectric constants far under a dense film's."]}}, "thermal_conductivity": {"method": "Calculated by the harmonic theory of Allen and Feldman, in r²SCAN+rVV10 without spin, by our plane-wave PAW DFT code. That relaxed each cell's atoms again at its volume, to 0.003 eV/Å, and found its force constants by perturbation theory, at 500 eV and Γ. They were interpolated to 4×4×4 wavevectors, with the long-ranged forces of the Born charges. A mode's diffusivity sums its couplings to the others by the heat flux, and we gave that sum's delta function a Gaussian's standard deviation of 1.7 to 1.9 meV, which is four spacings of the lower half of the modes. The modes have Bose–Einstein statistics, and the structure is frozen at every temperature. Anharmonicity, the long free paths of sound waves, any electrons' heat and a film's interfaces are left out.", "known_error": "It usually reads low, and it failed its check on films. For about 55 bulk oxide glasses at room temperature, it gave a median 0.8 of the measured value, and 0.65 to 1.1 for eight in ten. About a quarter of those were measured as diffusivities, which we multiplied by our own heat capacities. For 19 oxide and nitride films the median was 0.8 too, but that range was 0.5 to 1.6, and it predicted the changes between one laboratory's films no better than assuming none. In–Zn and In–Ga–Zn oxides read 0.45 to 0.75, and no oxide of Hf or Zr could be checked. Other temperatures are nearly unchecked, and the cold values can be much lower still, as Si₃N₄'s was at 100 K.", "numerical_tests": "In tests on three to fourteen oxide cells each, other k-points, a higher cutoff or HSE06 moved the value at 300 K by under 2%. Twice the atoms moved Al₂O₃'s by 2%, and SiO₂'s by −1 ± 8%. VASP's force constants, with our own sum, agreed within 3% in two cells.", "at_300_k_w_per_m_k": 1.0, "its_standard_error_over_the_cells": 0.03, "by_cell_at_300_k_w_per_m_k": {"1": 1.09, "2": 0.936, "3": 0.944, "4": 1.06, "5": 1.02, "6": 0.972}, "thermal_diffusivity_at_300_k_mm2_per_s": 0.543, "by_temperature_w_per_m_k": {"100 K": 0.413, "150 K": 0.628, "200 K": 0.79, "250 K": 0.912, "300 K": 1.0, "400 K": 1.13, "500 K": 1.21, "600 K": 1.27}}, "minimum_thermal_conductivity": {"method": "Cahill and Pohl's formula, for comparison, with the speeds of sound from Voigt's averages of VASP's r²SCAN+rVV10 elastic constants. For those a learned potential proposed how the ions follow a strain.", "known_error": "For about 75 oxides and nitrides, the value at 300 K was a median 1.0 times the measured one, and 0.7 to 1.6 for eight in ten. Such cells' Young's moduli average about a fifth under the measured ones, so the speeds are probably a tenth low.", "longitudinal_and_transverse_speeds_km_per_s": [7.63, 4.42], "at_300_k_w_per_m_k": 1.3, "at_high_temperature_w_per_m_k": 1.7}, "thermodynamics": {"method": "Our harmonic sums over the same r²SCAN+rVV10 modes of our DFT code, at constant volume.", "known_error": "They weren't checked against measurements. They leave out anharmonicity, expansion, the glass transition and the configurational entropy.", "heat_capacity_j_per_g_k": {"100 K": 0.215, "150 K": 0.369, "200 K": 0.508, "250 K": 0.63, "300 K": 0.735, "400 K": 0.896, "500 K": 1.01, "600 K": 1.09}, "vibrational_entropy_at_300_k_j_per_k_and_mole_of_atoms": 11.4, "zero_point_energy_mev_per_atom": 114.0}, "vibrations": {"method": "Our sums over the same harmonic r²SCAN+rVV10 modes and Allen–Feldman diffusivities of our DFT code, with the cells pooled. A participation ratio is 1 where all atoms share a mode's energy equally.", "known_error": "They weren't checked against measurements. In four cells of various glasses, VASP's wavenumbers agreed within about 5 cm⁻¹ (root mean square). So small a cell describes the lowest band poorly, and overstates a localised mode's participation ratio.", "columns": ["per cent of the modes", "their mean diffusivity in mm²/s", "per cent of the conductivity at 300 K", "their mean participation ratio at Γ", "per cent of the infrared intensity at Γ, by the Born charges of every cell"], "by_wavenumber_per_cm": {"0 to 100": [2.7, 1.214, 10.9, 0.37, 0.1], "100 to 200": [9.4, 0.767, 23.0, 0.45, 0.3], "200 to 300": [11.0, 0.658, 21.4, 0.46, 0.9], "300 to 400": [12.4, 0.557, 18.4, 0.48, 3.2], "400 to 500": [11.2, 0.429, 11.1, 0.46, 5.7], "500 to 600": [7.1, 0.377, 5.2, 0.4, 3.4], "600 to 700": [7.6, 0.331, 4.0, 0.34, 4.6], "700 to 800": [7.6, 0.262, 2.5, 0.32, 7.8], "800 to 900": [7.1, 0.192, 1.3, 0.24, 13.8], "900 to 1000": [6.4, 0.184, 0.9, 0.18, 17.7], "1000 to 1100": [6.8, 0.209, 0.8, 0.18, 15.6], "1100 to 1200": [4.9, 0.189, 0.4, 0.14, 9.5], "1200 to 1300": [2.4, 0.193, 0.1, 0.09, 5.8], "1300 to 1400": [2.1, 0.159, 0.1, 0.06, 6.5], "1400 to 1500": [0.9, 0.11, 0.0, 0.04, 2.3], "1500 to 1600": [0.1, 0.03, 0.0, 0.03, 0.2], "1600 to 1700": [0.1, 0.071, 0.0, 0.02, 0.5], "1700 to 1800": [0.1, 0.056, 0.0, 0.02, 0.5], "1800 to 1900": [0.1, 0.023, 0.0, 0.02, 0.7], "1900 to 2000": [0.2, 0.023, 0.0, 0.02, 1.0]}}, "dielectric_response": {"method": "Perturbation theory in r²SCAN+rVV10 by our DFT code, on a shifted 2×2×2 mesh, with the ions' part from the harmonic modes at Γ. One soft mode can dominate that part in a cell, so these are medians over every cell.", "known_error": "These weren't themselves checked against measurements. In 356 oxide cells both constants were a median 2% above those of a method in VASP, whose static constant erred by about 25% against measured oxides. That one was 1.6 to 1.8 times too high for five of nine films with much La or Zr, and only 0.4 to 0.6 of the four highest measured constants, those of Nb₂O₅, SrTa₂O₆, LaLuO₃ and a bismuth borate.", "electronic_dielectric_constant": 2.98, "static_dielectric_constant": 5.74, "mean_born_charges_e": {"B": 2.02, "N": -2.11, "O": -1.79, "Si": 3.25}}, "notes_on_the_results": {"caution": ["In these cells, as last relaxed in r²SCAN+rVV10 by our DFT code, boron has only two neighbours within 2 Å at 6 of 52 sites. The learned potential's fast quench often leaves such atoms, which a real glass needn't have. In r²SCAN+rVV10, cells with them typically have a harmonic mode at 1,800 to 2,100 cm⁻¹, which cells without them lack."]}, "run_times": ["r²SCAN+rVV10 relaxation, perturbation theory with a field and Allen–Feldman sums in our DFT code, 6 runs (99 to 102 atoms): 233 to 399 s each on 16 vCPUs (AMD EPYC)."]}